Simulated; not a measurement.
{"formula": "Ag2HgSnSeS3", "space_group": "Cm", "property": "electronic permittivity and Born charges", "method": {"name": "HSE06 perturbation theory, with the ions held, on the structure from r²SCAN+rVV10", "program": "dft", "known_error": "In our tests of HSE06 on 19 crystals without moments, the electronic permittivity was typically 2% from the measured one, and at worst 35% too low."}, "notes": ["The structure's stability wasn't tested in HSE06.", "The remaining notes are on the crystal's structure and ground state.", "The ground state's two gaps alone don't show whether spin–orbit coupling has inverted the bands.", "r²SCAN+rVV10 puts Cu's and Ag's filled d levels too high, so such a compound's gap is typically 0.6 to 1.1 eV too narrow, and can close."], "caution": "Some of these results are doubtful; see the notes after them.", "structure": {"cell": {"a": 8.246, "b": 8.095, "c": 7.248, "beta": 124.23}, "sites": [["Ag", "4b", 0, 0.2254, 0], ["Hg", "2a", 0.466, 0, 0.4846], ["Sn", "2a", 0.9735, 0, 0.4836], ["Se", "2a", 0.3462, 0, 0.7523], ["S", "2a", 0.8483, 0, 0.7147], ["S", "4b", 0.3643, 0.2616, 0.2386]], "relaxed_in": "r²SCAN+rVV10", "starting_structure": "a calculated one from the Open Quantum Materials Database"}, "values": {"electronic_permittivity": null, "refractive_index": null, "principal_refractive_indices": null, "birefringence": null, "reflectance_below_the_gap": null, "electronic_polarisability_Å3_per_formula_unit": null, "electronic_permittivity_tensor": null, "born_charges_e": null}, "ground_state": {"method": "r²SCAN+rVV10", "program": "dft", "energy_above_hull_meV_per_atom": 31, "magnetic_order": "none"}, "notes_on_the_results": {"notes": ["The numbers that follow are only as calculated, and are too unsure to count as results. The response to a field didn't converge with the k-points of our usual mesh, and no finer one was run.", "Electronic permittivity ε∞, with the ions held: 6.69 along b, and from 6.75 to 6.98 in the plane of a and c, with a mean of 6.81. Well below the gap and above the vibrations, the mean gives a refractive index of 2.609, and the birefringence is 0.056.", "Born charges in e, as means over directions: Ag +1.19, Hg +2.72 (principal values +2.06, +3.01 and +3.08), Sn +3.09 (principal values +2.63, +3.29 and +3.35), Se −1.79 (principal values −2.60, −1.63 and −1.14), S1 −2.11 (principal values −3.15, −1.78 and −1.40), S2 −2.15 (principal values −3.03, −1.92 and −1.50).", "Where the gap without exact exchange is narrow or closed, as it is here, HSE06's electronic permittivity can be far off.", "Spin–orbit coupling may invert the bands, and these values, which leave it out, could then be far off."]}, "run_times": {"this_property": ["HSE06 single point (8 atoms, 36 k-points): 60 s on 16 vCPUs (AMD EPYC).", "HSE06 DFPT permittivity and Born charges with their ground state (8 atoms, 36 k-points): 16 min on 16 vCPUs (AMD EPYC).", "Together these used 4.6 vCPU-hours."]}}